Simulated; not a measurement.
{"formula": "NH4BF4", "space_group": "Pnma", "property": "band gap under pressure", "method": {"name": "r²SCAN+rVV10, from cells of slightly less and more volume with the shape and atoms relaxed, at 0 K", "program": "dft", "known_error": "In our tests of r²SCAN on nine mostly stiff crystals without moments, the gap's dE/d ln V was on average 1.0 eV from the measured one and its dE/dP 7 meV per GPa, though a soft crystal's error per GPa can be many times that."}, "notes": ["Its molecules, chains or layers are only weakly bound to one another, so the modulus, and any slope per GPa, is rough.", "The remaining notes are on the crystal's structure and ground state.", "In a crystal of molecules, the gap in r²SCAN+rVV10 was typically 35 to 45% narrower than by G₀W₀ in our tests."], "caution": "The crystal's structure or ground state is in some doubt; see the notes after the results.", "values": {"gap_slope_with_pressure_meV_per_GPa": 166, "gap_slope_with_log_volume_eV": -4.17, "least_direct_gap_slope_with_log_volume_eV": -4.17, "hydrostatic_bulk_modulus_GPa": 25.1}, "measured": ["Measured: bulk modulus 15.7 GPa."], "structure": {"cell": {"a": 8.275, "b": 5.895, "c": 6.916}, "sites": [["N", "4c", 0.1792, 0.25, 0.1826], ["H", "4c", 0.2149, 0.25, 0.3244], ["H", "4c", 0.2786, 0.25, 0.0952], ["H", "8d", 0.1106, 0.1091, 0.156], ["B", "4c", 0.089, 0.25, 0.6934], ["F", "4c", 0.2351, 0.25, 0.5897], ["F", "4c", 0.4592, 0.25, 0.936], ["F", "8d", 0.0829, 0.0565, 0.8113]], "relaxed_in": "r²SCAN+rVV10", "starting_structure": "a measured one from the Crystallography Open Database"}, "ground_state": {"method": "r²SCAN+rVV10", "program": "dft", "energy_above_hull_meV_per_atom": 0, "band_gap_eV": 8.69, "magnetic_order": "none"}, "notes_on_the_results": {"notes": ["With 2% less and more volume (steps of 0.02 in ln V), and the shape and atoms relaxed, the pressure changes by +0.54 and −0.47 GPa, which is a bulk modulus of 25.1 GPa. Each 1% of volume changes a by 0.41%, b by 0.24% and c by 0.35%.", "The r²SCAN+rVV10 gap changes by +84 meV when squeezed and by −83 meV when stretched, so dE/d ln V is −4.17 eV and dE/dP is 166.2 meV per GPa.", "The gap stays direct, so the least direct gap has nearly the same slope.", "The remaining notes are on the crystal's structure and ground state.", "The crystal's relaxation moved far from the starting structure.", "Its volume ends 10% smaller and its cell's a ends 9% shorter than in the measured structure from which it began. The calculation leaves out thermal and zero-point expansion."]}, "run_times": {"this_property": ["r²SCAN+rVV10 relaxation in a fixed cell, 6 runs (40 atoms, 120 k-points): from 7 s (1 step) to 32 s (6 steps) on 16 vCPUs, summing to 1.9 min.", "r²SCAN+rVV10 single point with band energies, 3 runs (40 atoms, 36 k-points, bands at 47 k-points): 6 to 12 s each on 16 vCPUs, summing to 29 s.", "Together these used 38 vCPU-minutes."]}}